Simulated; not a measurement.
{"conductor": "Mo (bcc)", "boundary": "Σ41 (910)[001] symmetric tilt boundary", "disorientation_deg": 12.7, "series": ["The resistance of grain boundaries in Mo (bcc): symmetric tilt about [001]", "The resistance of the Σ41 (910)[001] symmetric tilt boundary in cubic conductors"], "method": "Landauer transmission at zero bias between two semi-infinite perfect crystals, from plane-wave PAW DFT in our DFT code, in r²SCAN, PBEsol and LAK (the meta-GGA of Lebeda, Aschebrock and Kümmel), all on one structure. The junction's potential comes from a slab of 156 atoms, with about 15 Å or more of each crystal, k-points that span 38 Å or more, a Gaussian smearing of 0.1 eV and no search for lower electronic states. The program then solved that slab again with Fermi–Dirac occupations at 300 K, on k-points that it chose for an error of 1% in the resistance (133 inequivalent ones in r²SCAN, where the table of runs counts the first run's). Each crystal's potential comes from a bulk run of its own. The plane waves fade out smoothly around 450 eV in r²SCAN, 300 eV in PBEsol and 570 eV in LAK. The conductance per area, G, is averaged over the electrons' energies at 300 K, with the atoms at rest, and is summed over 596 inequivalent k-points in r²SCAN, which the program refined. With G₁ and G₂ the perfect crystals' ballistic conductances, the specific resistance is 1/G − (1/G₁ + 1/G₂)/2, a formula that takes the arriving electrons' directions to be randomised. 1 fΩ m² is 10⁻¹⁵ Ω m².", "structure_found_by": "The clean boundary is flat, ordered and at 0 K. 1,152 trials on interatomic potentials, ranked by the learned potential PET-MAD, proposed its forms. r²SCAN relaxed the best in a periodic bicrystal, whose boundaries are about 13 Å apart, and this is the lowest that ended soundly, or the simplest that ties with it. It was then set between two perfect crystals at r²SCAN's lattice, which were held at the offset of that bicrystal's grains, and r²SCAN relaxed the 24 Å between them again, in a slab with about 7 Å or more of each.", "tests": "On 15 ordered grain boundaries in 11 conductors, 25 Å of each crystal in the slab changed the resistance by at most 0.5%. Relaxing a region about 10 Å thicker around each of those boundaries changed its resistance by at most 2%. As a second code, SIESTA with TBtrans repeated 200 of our smaller ordered boundaries in PBEsol, on the same structures and by the same formula. Of those, 95 had a guest, and 183 were drawn at random. It gave no result on 2 more. Our DFT code's whole resistance differed from SIESTA's by a median 1.3%, and by at most 20%.", "lab_check": "This method missed its lab check. As a share of what measured polycrystals show for each boundary crossed, which is itself uncertain by up to twofold, the median resistance of clean coincidence boundaries was about 90% in Al, 20% in Cu and 20% in Ni. Against less certain measurements it was about 50% in Au and 80% in Mo. Aluminium's coherent twin resisted 9 times as much as in its one measurement, in each of two programs. Earlier studies by this method missed too, as real boundaries in bulk metals resisted more than the calculated ones.", "doubts": ["Some of these results are doubtful; see the notes after them."], "results": {"r²SCAN": {"specific_resistance_fOhm_m2": 0.375, "conductance_per_fOhm_m2": 0.8449, "perfect_crystal's_ballistic_conductance_per_fOhm_m2": 1.24, "percent_of_channels_reflected": 31.7, "program's_estimate_of_the_k_sum's_error_in_the_conductance_percent": 0.9}, "PBEsol": {"specific_resistance_fOhm_m2": 0.359, "conductance_per_fOhm_m2": 0.8733, "perfect_crystal's_ballistic_conductance_per_fOhm_m2": 1.27, "percent_of_channels_reflected": 31.3, "program's_estimate_of_the_k_sum's_error_in_the_conductance_percent": 0.9}, "LAK": {"specific_resistance_fOhm_m2": 0.399, "conductance_per_fOhm_m2": 0.8095, "perfect_crystal's_ballistic_conductance_per_fOhm_m2": 1.2, "percent_of_channels_reflected": 32.3, "program's_estimate_of_the_k_sum's_error_in_the_conductance_percent": 0.9}}, "range_across_methods_as_percent_of_their_mean": 10.7, "resistivity_that_one_such_boundary_across_a_line_every_10_nm_would_add_uOhm_cm": {"r²SCAN": 3.75, "PBEsol": 3.59, "LAK": 3.99}, "copper_calculated_likewise": {"boundary": "Σ5 (210)[001] symmetric tilt boundary", "specific_resistance_fOhm_m2": {"r²SCAN": 0.142, "PBEsol": 0.14, "LAK": 0.146}, "this_boundary's_over_that": {"r²SCAN": 2.6, "PBEsol": 2.6, "LAK": 2.7}}, "the_boundary": {"about": "In r²SCAN, for the clean boundary in the periodic bicrystal. A bond joins atoms within 3.8 Å. An atom is disturbed if its neighbours lie, as a root mean square, over a tenth of the shortest bond from their places in either grain. The grains are distorted even in their middles, so the bicrystal's two boundaries interact. ", "lattice_constants_A": [3.151, 3.151, 3.151], "energy_J_m2": 1.555, "excess_volume_A3_per_A2": 0.13, "repeat's_area_A2": 44.9, "the_boundary's_plane_is": "a mirror", "disturbed_atoms_per_nm2": 17.8, "net_bonds_missing_per_nm2": 6.7, "shortest_distances_A": {"bicrystal": {"Mo–Mo": 2.56}, "bulk": {"Mo–Mo": 2.73}}}, "its_electrons": {"method": "r²SCAN", "percent_reflected_at_0.15_eV_below_the_Fermi_level_at_it_and_0.15_eV_above": [32, 32, 30], "least_and_most_Bader_charge_e": {"between_the_crystals": {"Mo": [-0.06, 0.09]}, "in_the_lower_crystal": {"Mo": 0.0}}}, "structure": {"repeat_in_the_plane_A": [[3.1508, 0.0, 0.0], [-1.5754, 14.2657, 0.0]], "lower_crystal": {"fills_the_heights_below_A": 0.414, "vectors_A": [[3.1508, 0.0, 0.0], [1.5754, 14.2657, 0.0], [0.0, -3.1315, 0.3479]], "atoms_A": [["Mo", -0.788, 8.699, 6.156]]}, "atoms_between_A": [["Mo", 2.363, 1.73, 0.583], ["Mo", 0.788, 12.858, 0.942], ["Mo", 0.788, 9.74, 1.297], ["Mo", 0.788, 6.617, 1.628], ["Mo", 0.788, 3.475, 1.946], ["Mo", 0.788, 0.33, 2.309], ["Mo", -0.788, 11.474, 2.698], ["Mo", -0.788, 8.362, 3.042], ["Mo", 2.363, 5.226, 3.347], ["Mo", 2.363, 2.072, 3.677], ["Mo", 0.788, 13.2, 4.085], ["Mo", 0.788, 10.096, 4.47], ["Mo", 0.788, 6.98, 4.761], ["Mo", 0.788, 3.827, 5.036], ["Mo", 0.788, 0.665, 5.418], ["Mo", -0.788, 11.817, 5.874], ["Mo", -0.788, 8.728, 6.215], ["Mo", 2.363, 5.592, 6.448], ["Mo", 2.363, 2.417, 6.737], ["Mo", 0.788, 13.532, 7.241], ["Mo", 0.788, 10.446, 7.682], ["Mo", 0.788, 7.35, 7.906], ["Mo", 0.788, 4.184, 8.097], ["Mo", 0.788, 0.993, 8.472], ["Mo", -0.788, 12.14, 9.088], ["Mo", -0.788, 9.097, 9.436], ["Mo", 2.363, 5.955, 9.538], ["Mo", 2.363, 2.768, 9.726], ["Mo", 0.788, 13.789, 10.397], ["Mo", 0.788, 10.814, 11.017], ["Mo", 0.788, 7.664, 11.072], ["Mo", 0.788, 4.523, 11.125], ["Mo", 0.788, 1.298, 11.382], ["Mo", 2.363, 3.061, 12.659], ["Mo", 2.363, 6.156, 12.659], ["Mo", -0.788, 9.321, 12.659], ["Mo", -0.788, 12.542, 12.659], ["Mo", 0.788, 1.298, 13.937], ["Mo", 0.788, 4.523, 14.193], ["Mo", 0.788, 7.664, 14.247], ["Mo", 0.788, 10.814, 14.301], ["Mo", 0.788, 13.789, 14.921], ["Mo", 2.363, 2.768, 15.593], ["Mo", 2.363, 5.955, 15.78], ["Mo", -0.788, 9.097, 15.882], ["Mo", -0.788, 12.14, 16.231], ["Mo", 0.788, 0.993, 16.847], ["Mo", 0.788, 4.184, 17.221], ["Mo", 0.788, 7.35, 17.412], ["Mo", 0.788, 10.446, 17.636], ["Mo", 0.788, 13.532, 18.077], ["Mo", 2.363, 2.417, 18.581], ["Mo", 2.363, 5.592, 18.871], ["Mo", -0.788, 8.728, 19.104], ["Mo", -0.788, 11.817, 19.445], ["Mo", 0.788, 0.665, 19.9], ["Mo", 0.788, 3.827, 20.282], ["Mo", 0.788, 6.98, 20.557], ["Mo", 0.788, 10.096, 20.848], ["Mo", 0.788, 13.2, 21.233], ["Mo", 2.363, 2.072, 21.642], ["Mo", 2.363, 5.226, 21.971], ["Mo", -0.788, 8.362, 22.277], ["Mo", -0.788, 11.474, 22.62], ["Mo", 0.788, 0.33, 23.009], ["Mo", 0.788, 3.475, 23.372], ["Mo", 0.788, 6.617, 23.69], ["Mo", 0.788, 9.74, 24.022], ["Mo", 0.788, 12.858, 24.376], ["Mo", 2.363, 1.73, 24.736]], "upper_crystal": {"fills_the_heights_above_A": 24.904, "vectors_A": [[-3.1508, 0.0, 0.0], [-1.5754, -14.2657, 0.0], [0.0, 3.1315, 0.3479]], "atoms_A": [["Mo", 2.363, 5.567, 18.815]]}}, "notes_on_the_results": {"doubts": ["The bicrystal in which it was searched was distorted even in its grains' middles, so thicker grains may have another form.", "In the transmission's longer slab r²SCAN leaves a force of 0.14 eV/Å on a relaxed atom."]}, "run_times": ["r²SCAN relaxation between two leads, in our DFT code (110 atoms): 24 s on one H200.", "r²SCAN transmission in our DFT code (156 atoms): 486 s on one H200.", "PBEsol transmission in our DFT code (156 atoms): 345 s on one H200.", "LAK transmission in our DFT code (156 atoms): 809 s on one H200."]}